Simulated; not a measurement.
{"material": "amorphous Sn₂₈Ga₂₇In₂₇Zn₁₈ oxide", "nominal_atomic_percent": {"Ga": 10.59, "In": 10.59, "O": 60.78, "Sn": 10.98, "Zn": 7.06}, "how_its_cells_were_made": "The learned potential PET-MAD-S 1.6 cooled 6 melts of about 100 atoms (starting temperature 3500 to 4300 K) at 77 to 94 K/ps, with its pressure corrected to DFT's, to 45% of their starting temperature, and then to 300 K in a few ps. VASP, in r²SCAN+rVV10 without spin, then relaxed each glass's atoms and volume at 0 K. Springs kept the hot anions from pairing. So fast a quench leaves more disorder than a real glass has, and the composition may really crystallise or unmix.", "cell": "Number 1 of 6. One cell's values scatter about the glass's.", "atoms_in_the_cell": {"Ga": 11, "In": 11, "O": 62, "Sn": 11, "Zn": 7}, "structure": {"method": "A learned potential's quench, last relaxed in r²SCAN+rVV10 by our DFT code.", "cubic_cell_side_angstrom": 10.825, "positions_angstrom": {"Ga": [[7.61, 9.9, 4.28], [6.2, 1.23, 2.12], [8.12, 8.72, 8.98], [1.49, 2.78, 2.59], [10.53, 3.55, 10.69], [1.81, 9.77, 10.65], [0.04, 7.74, 1.92], [9.6, 1.55, 3.78], [4.47, 9.42, 10.77], [3.35, 1.61, 0.34], [6.12, 9.52, 7.16]], "In": [[6.76, 0.77, 9.5], [6.9, 3.86, 4.47], [3.35, 7.23, 8.23], [0.97, 10.53, 2.8], [3.21, 10.62, 7.82], [8.85, 6.51, 5.25], [3.6, 5.04, 5.45], [0.46, 5.03, 7.92], [4.01, 9.41, 4.96], [9.83, 0.25, 0.3], [4.47, 4.06, 2.18]], "O": [[8.78, 4.44, 0.4], [2.02, 1.22, 1.68], [4.61, 2.02, 1.63], [10.62, 8.72, 3.45], [4.74, 7.88, 9.76], [9.68, 2.05, 10.01], [3.08, 9.07, 1.04], [1.72, 9.3, 6.31], [2.09, 1.53, 7.51], [0.32, 9.3, 0.89], [2.22, 3.59, 4.14], [4.01, 6.07, 1.17], [7.58, 7.29, 10.21], [9.45, 6.74, 1.37], [5.31, 0.5, 7.79], [10.06, 4.73, 6.18], [9.89, 0.56, 2.28], [0.89, 0.49, 10.18], [7.04, 10.5, 2.64], [3.42, 0.04, 10.04], [1.59, 6.78, 1.77], [2.33, 9.22, 3.69], [10.44, 10.47, 7.9], [10.36, 5.89, 3.76], [4.42, 3.13, 6.6], [7.67, 8.1, 4.47], [9.82, 7.9, 9.05], [1.04, 3.29, 9.22], [8.9, 0.23, 4.88], [7.28, 2.73, 8.77], [2.05, 8.99, 8.97], [5.94, 2.03, 3.88], [6.23, 4.69, 1.19], [4.3, 8.95, 7.07], [7.29, 2.45, 6.08], [9.82, 2.15, 7.16], [5.83, 10.53, 0.24], [4.1, 2.65, 9.81], [2.58, 3.76, 1.26], [0.67, 1.53, 4.08], [6.15, 5.19, 9.42], [9.25, 4.9, 8.7], [7.02, 7.95, 7.63], [7.68, 10.36, 7.98], [0.34, 5.43, 10.36], [6.1, 7.81, 1.57], [5.04, 4.8, 4.0], [3.02, 5.32, 9.36], [6.13, 10.3, 5.43], [7.67, 5.59, 3.5], [4.56, 7.73, 3.94], [7.18, 1.9, 0.61], [10.82, 3.6, 1.74], [4.48, 6.04, 7.01], [10.23, 7.88, 6.1], [8.76, 3.16, 3.55], [1.34, 6.85, 7.75], [2.02, 6.35, 4.88], [3.65, 0.63, 5.46], [8.28, 9.94, 10.46], [7.43, 5.17, 6.31], [2.05, 4.19, 6.8]], "Sn": [[3.2, 3.44, 8.27], [0.3, 1.48, 8.55], [5.46, 1.51, 5.89], [2.23, 5.52, 0.36], [5.75, 6.5, 0.11], [7.0, 3.67, 10.5], [0.4, 8.63, 7.75], [9.26, 4.86, 2.44], [9.29, 6.29, 10.22], [1.04, 8.05, 4.86], [8.47, 3.65, 7.26]], "Zn": [[8.99, 0.38, 6.76], [7.19, 9.29, 1.11], [6.29, 6.13, 7.62], [0.74, 4.79, 4.84], [6.31, 7.11, 3.41], [2.14, 1.97, 5.44], [3.34, 7.68, 2.43]]}}, "density": {"method": "The volume that VASP's r²SCAN+rVV10 gave after the learned potential's quench.", "known_error": "It was 4% from the measured density (root mean square) in 45 oxide glasses and dense films.", "g_per_cm3": 6.27}, "thermal_conductivity": {"method": "Calculated by the harmonic theory of Allen and Feldman, in r²SCAN+rVV10 without spin, by our plane-wave PAW DFT code. That relaxed the cell's atoms again at its volume, to 0.003 eV/Å, and found its force constants by perturbation theory, at 500 eV and Γ. They were interpolated to 4×4×4 wavevectors, with the long-ranged forces of the Born charges. A mode's diffusivity sums its couplings to the others by the heat flux, and we gave that sum's delta function a Gaussian's standard deviation of 1 meV, which is four spacings of the lower half of the modes. The modes have Bose–Einstein statistics, and the structure is frozen at every temperature. Anharmonicity, the long free paths of sound waves, any electrons' heat and a film's interfaces are left out.", "known_error": "It usually reads low, and it failed its check on films. For about 55 bulk oxide glasses at room temperature, it gave a median 0.8 of the measured value, and 0.65 to 1.1 for eight in ten. About a quarter of those were measured as diffusivities, which we multiplied by our own heat capacities. For 19 oxide and nitride films the median was 0.8 too, but that range was 0.5 to 1.6, and it predicted the changes between one laboratory's films no better than assuming none. In–Zn and In–Ga–Zn oxides read 0.45 to 0.75, and no oxide of Hf or Zr could be checked. Other temperatures are nearly unchecked, and the cold values can be much lower still, as Si₃N₄'s was at 100 K.", "at_300_k_w_per_m_k": 0.816, "along_x_y_and_z_at_300_k_w_per_m_k": [0.784, 0.824, 0.84], "by_temperature_w_per_m_k": {"100 K": 0.454, "150 K": 0.599, "200 K": 0.699, "250 K": 0.768, "300 K": 0.816, "400 K": 0.875, "500 K": 0.907, "600 K": 0.926}}, "dielectric_response": {"method": "Perturbation theory in r²SCAN+rVV10 by our DFT code, on a shifted 2×2×2 mesh, with the ions' part from the harmonic modes at Γ. One soft mode can dominate that part in a cell.", "known_error": "These weren't themselves checked against measurements. In 356 oxide cells both constants were a median 2% above those of a method in VASP, whose static constant erred by about 25% against measured oxides. That one was 1.6 to 1.8 times too high for five of nine films with much La or Zr, and only 0.4 to 0.6 of the four highest measured constants, those of Nb₂O₅, SrTa₂O₆, LaLuO₃ and a bismuth borate.", "electronic_dielectric_constant": 4.17, "static_dielectric_constant": 13.9, "mean_born_charges_e": {"Ga": 2.98, "In": 3.29, "O": -2.07, "Sn": 4.0, "Zn": 2.22}}, "run_times": ["r²SCAN+rVV10 relaxation, perturbation theory with a field and Allen–Feldman sums in our DFT code (102 atoms): 1,009 s on 16 vCPUs (AMD EPYC)."]}